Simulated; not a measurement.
{"formula": "HoCoC2", "space_group": "Amm2", "property": "Bader charges", "method": {"name": "r²SCAN, with Bader's analysis of the density", "program": "our DFT code", "known_error": "In our tests on ten compounds of lanthanides with 4f in the core, our DFT code's charge on the lanthanide was 0.03 to 0.08 e higher than VASP's, and no other element's differed by more."}, "notes": ["A Bader charge is not an oxidation state: in a salt it's usually smaller, and in an alloy it also counts how the atoms share the space.", "Our own script averages the atoms' charges, and gives any maximum of the density on a bond between two like atoms of a non-metal or metalloid to those atoms.", "Electrons between the atoms, as in an electride, count as an atom's unless the density has a maximum there.", "The remaining notes are on the crystal's structure and ground state.", "Ho is calculated as trivalent, with its 4f electrons held in the core, so their moment and levels are left out. Its PAW file is pslibrary's, regenerated with an added f projector that was set by agreement with VASP."], "values": {"mean_charges_e": {"Ho": 1.81, "Co": 0.13, "C": -0.97}, "mean_basin_volumes_Å3": {"Ho": 13.8, "Co": 12.2, "C": 10.4}}, "structure": {"cell": {"a": 3.529, "b": 4.461, "c": 5.944}, "sites": [["Ho", "2a", 0, 0, 0], ["Co", "2b", 0.5, 0, 0.3845], ["C", "4e", 0.5, 0.1542, 0.693]], "relaxed_in": "r²SCAN", "starting_structure": "a calculated one from the Materials Project"}, "ground_state": {"method": "r²SCAN", "program": "our DFT code", "energy_above_hull_meV_per_atom": 0, "magnetic_order_without_4f_moments": "none"}, "run_times": {"this_property": ["Our DFT code, r²SCAN single point with Bader charges (4 atoms, 4,500 k-points): 35 s on 4 vCPUs (AMD EPYC)."]}}